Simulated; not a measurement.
{"subject": "A step of wet etching: the Si–N bond of SiF₃–N(SiH₃)₂, attacked in water by water, helped by ethylenediamine, with 3 further water molecules", "context": "The cluster is a free molecule that stands for one site of silicon nitride, with no lattice to hold it. The etchant is met in amine etchants and strippers. Clusters and etchants are crossed systematically, so this needn't be a workable etch, and one step's rate isn't a film's etch rate.", "cluster_smiles": "F[Si:1](F)(F)[N:2]([SiH3])[SiH3]", "etchant_smiles": "[OH2:3].NCCN", "numbered_atoms": "1 is the centre, 2 leaves it, and 3 or an atom like it attacks. Protons on N, O, S and halogens are free to move, so the names are of the starting forms.", "total_charge": 0, "method": {"search": "A learned potential (OrbMol-v2), with a correction for the solvent that we fitted to DFT, searched at random for the complexes, intermediates and saddles, with protons passing directly or by way of the other molecules. It kept only paths on which the named etchant breaks the named bond, though a water may bind the centre too, and which leave the cluster's other bonds whole. So an attack by another of the molecules, on another bond or on a capping group may be faster. Most of that search ran on a quicker network that we taught to copy the potential, which then refined the lowest. All structures are closed shells, so no path by way of radicals, or of the solid's own electrons and holes, was searched.", "structures_and_vibrations": "B3LYP-D4 in PySCF, in a C-PCM continuum of water with SMD's radii (but at least 2 Å for metals), then converged the lowest candidates, followed each saddle downhill to both its ends by relaxations in short steps, and gave the vibrations, by differences of its forces. Its basis is def2-SVP on H to F, and def2-TZVP on heavier atoms without the main groups' f functions, with diffuse functions on N, chalcogens and halogens. Every structure, vibration and energy here is from DFT or beyond. ", "energies": "Final energies are single points by PySCF, in the def2-TZVPD basis with density fitting, in SMD's continuum of water at 25 °C, with SMD18's radii for Br and I and at least 2 Å for each metal. Elements past Kr have def2's scalar-relativistic core potentials, and there is no other relativity, no spin–orbit coupling and no counterpoise correction. The second continuum is C-PCM, with 1.2 times the van der Waals radii (1.32 Å for H, and at least 2.4 Å for metals) and no surface tensions. The values in a vacuum are on the same structures. There most ions with two or more negative charges don't bind their last electrons, which only the basis holds in. CCSD(T) is a composite estimate of its basis limit in a vacuum, with ωB97M-V's solvation energy added: Hartree–Fock in quadruple zeta, MP2's correlation extrapolated from triple and quadruple zeta (both by PySCF), and Psi4's DLPNO-CCSD(T) less its local MP2 in triple zeta, with its normal cut-offs, but for a tight one on pairs and looser ones on triples. The bases are jun-cc-pV(n+d)Z for H, B to F and Al to Cl, cc-pwCVnZ for the d block, and aug-cc-pwCVnZ less its highest diffuse shell for the heavier p block, with core potentials from Cu on. The d block's outer cores and the heavier p block's d shells are correlated, and other cores are frozen. On 14 small reactions of ours, the local approximation was 0.014 eV (0.6% of their mean size) from canonical CCSD(T) on average, and at most 0.04 eV (3%), and bound every complex a little too weakly.", "charges_and_bond_orders": "Charges, Wiberg's bond orders (both in intrinsic atomic orbitals) and frontier levels are ωB97M-V's in SMD. Atoms are numbered by their lines in that point's own structure, and angles are in degrees.", "free_energies": "A free energy adds to each method's energy the zero-point and thermal terms of a rigid rotor and harmonic oscillator, with Grimme's free-rotor entropy for soft modes, at 1 mol/L. Each state is the lowest arrangement that was found for it, with no symmetry number or entropy of conformers, so values are for one bond. Changes of conformer and of hydrogen bonds, the moves of protons away from an intermediate's centre or within the reactants' and products' complexes, and a metal's uptake of water are all taken to be fast.", "barriers_and_rates": "The barrier is the largest rise in free energy along the path, from the separate reactants, their complex, or any intermediate that is reached before that rise's top. B3LYP-D4, with estimated thermal terms, judges which minima off the path are so reached. But where such a minimum seemed deep enough to raise the barrier, and its way in lay within about 30 kJ/mol of that top, ωB97M-V at 25 °C settles it for all methods. Every method's barrier is along the path that is lowest by ωB97M-V, which needn't be its own lowest. Rates are Eyring's, with no tunnelling or recrossing. The continuum is that of pure water at 25 °C at every temperature, which is a rough stand-in for a hot or concentrated bath, and its own entropy is counted in the energy. Bringing molecules together costs a gas's entropy here, so a barrier from the separate reactants probably grows too fast with temperature, by roughly 15 kJ/mol in 100 K, and these rates give no reliable activation energy."}, "known_errors": "These calculations missed their check against measurements, in every method. On 31 measured rates of molecules in water, ωB97M-V's barriers are 13 kJ/mol (17%) off on average, which is over a hundredfold in rate. It orders 49 of 53 clearly different pairs of molecules' rates rightly, but its differences are about as far off as the measured ones are large. Against 19 etch rates of Si, Ge and their compounds, each taken as one site's barrier, it's 27 kJ/mol (30%) off, and orders only 16 of 21 clear pairs rightly, so it doesn't predict selectivities. Its 22 activation energies are 30 kJ/mol (51%) too low on average. No molecule tested an oxidation, fluoride's attack on Si, or any bond of Si or Ge but Si–O, and nothing tested HfO₂, ZrO₂, a low-k film or any III–V compound but AlN. For Si–N bonds, ωB97M-V's barriers are 38 kJ/mol (40%) too low on average against six etch rates of silicon nitride, and they wrongly make it faster than silica in dilute HF. Water's own path also runs in such a bath, so a barrier above water's doesn't mean that this etchant slows the step. In our own tests, three new searches in place of the one, with an earlier and less thorough way of following them up, moved 102 barriers by 4 kJ/mol (6%) on average, 13 of them by over 10, and by at most 26. Converging and vibrating the structures again in a triple-zeta basis on every atom moved 21 smaller cases' barriers by 1.2 kJ/mol (1.4%) on average, and by at most 4. The forces leave out the grid's response. Adding it, on a finer grid, moved 34 structures' free energies by 0.3 kJ/mol on average (0.4% of a typical barrier), and by at most 3.", "separate_reactants": {"about": "The zero of every level is the cluster alone at 1 mol/L, and the etchant together with its waters at 1 mol/L, each in the continuum.", "cluster": {"centre": "Si2", "centre's_charge": 2.08, "centre's_neighbours": [{"atoms": "Si2–N5", "group": "N(Si)(Si), which leaves", "length_ang": 1.675, "bond_order": 0.83, "charge": -1.36, "hydrogen_bonds_accepted": 0}, {"atoms": "Si2–F1", "group": "F", "length_ang": 1.591, "bond_order": 0.66, "charge": -0.56, "hydrogen_bonds_accepted": 0, "angle_from_the_leaving_atom": 114}, {"atoms": "Si2–F3", "group": "F", "length_ang": 1.592, "bond_order": 0.65, "charge": -0.56, "hydrogen_bonds_accepted": 0, "angle_from_the_leaving_atom": 110}, {"atoms": "Si2–F4", "group": "F", "length_ang": 1.592, "bond_order": 0.66, "charge": -0.56, "hydrogen_bonds_accepted": 0, "angle_from_the_leaving_atom": 114}], "highest_filled_eV": -10.519, "lowest_empty_eV": 0.73}, "etchant_with_its_waters": {"molecules": "C₂H₈N₂ + 4 H₂O", "highest_filled_eV": -9.673}}, "mechanism": "associative: the centre takes a new group, and the bond breaks afterwards", "lowest_path_found": [{"point": "the reactants' complex", "molecules": "Si₃H₆NF₃ + C₂H₈N₂ + 4 H₂O", "free_energy_at_25_C_kJ_per_mol": {"ωB97M-V": 23.6, "PBE0-D3(BJ)": 29.4, "r²SCAN-D4": 24.5, "LC-ωPBE-D3(BJ)": 27.5, "ωB97M-V in C-PCM": 23.8}, "energy_without_thermal_terms_by_ωB97M-V_kJ_per_mol": -31.9, "centre": "Si2", "centre's_charge": 2.04, "centre's_neighbours": [{"atoms": "Si2–N5", "group": "N(Si)(Si), which leaves", "length_ang": 1.683, "bond_order": 0.82, "charge": -1.35, "hydrogen_bonds_accepted": 0}, {"atoms": "Si2–F1", "group": "F", "length_ang": 1.59, "bond_order": 0.66, "charge": -0.56, "hydrogen_bonds_accepted": 0, "angle_from_the_leaving_atom": 116}, {"atoms": "Si2–F3", "group": "F", "length_ang": 1.61, "bond_order": 0.62, "charge": -0.58, "hydrogen_bonds_accepted": 0, "angle_from_the_leaving_atom": 107}, {"atoms": "Si2–F4", "group": "F", "length_ang": 1.591, "bond_order": 0.65, "charge": -0.56, "hydrogen_bonds_accepted": 0, "angle_from_the_leaving_atom": 117}]}, {"point": "held point 1", "what": "No lower saddle was found for this part, in which Si2–O8 forms. In its place this is the structure relaxed with Si2–O8 held apart, from which DFT falls to the bonded side when it's let go.", "force_left_on_that_bond_eV_per_ang": 0.07, "free_energy_at_25_C_kJ_per_mol": {"ωB97M-V": 27.0, "PBE0-D3(BJ)": 31.6, "r²SCAN-D4": 26.8, "LC-ωPBE-D3(BJ)": 30.4, "ωB97M-V in C-PCM": 29.6}, "energy_without_thermal_terms_by_ωB97M-V_kJ_per_mol": -24.6, "centre": "Si2", "centre's_charge": 2.05, "centre's_neighbours": [{"atoms": "Si2–N5", "group": "N(Si)(Si), which leaves", "length_ang": 1.676, "bond_order": 0.84, "charge": -1.35, "hydrogen_bonds_accepted": 0}, {"atoms": "Si2–F1", "group": "F", "length_ang": 1.59, "bond_order": 0.65, "charge": -0.56, "hydrogen_bonds_accepted": 0, "angle_from_the_leaving_atom": 115}, {"atoms": "Si2–F3", "group": "F", "length_ang": 1.597, "bond_order": 0.65, "charge": -0.57, "hydrogen_bonds_accepted": 0, "angle_from_the_leaving_atom": 111}, {"atoms": "Si2–F4", "group": "F", "length_ang": 1.587, "bond_order": 0.66, "charge": -0.56, "hydrogen_bonds_accepted": 0, "angle_from_the_leaving_atom": 114}, {"atoms": "Si2–O8", "group": "OH₂", "length_ang": 3.368, "bond_order": 0, "charge": -0.85, "hydrogen_bonds_accepted": 0, "angle_from_the_leaving_atom": 78}]}, {"point": "intermediate 1", "what": "an adduct", "molecules": "Si₃H₈NOF₃ + C₂H₈N₂ + 3 H₂O", "free_energy_at_25_C_kJ_per_mol": {"ωB97M-V": 1.7, "PBE0-D3(BJ)": 1.3, "r²SCAN-D4": -4.2, "LC-ωPBE-D3(BJ)": -3.3, "ωB97M-V in C-PCM": 3.7}, "energy_without_thermal_terms_by_ωB97M-V_kJ_per_mol": -62.1, "centre": "Si2", "centre's_charge": 1.98, "centre's_neighbours": [{"atoms": "Si2–N5", "group": "N(Si)(Si), which leaves", "length_ang": 1.728, "bond_order": 0.74, "charge": -1.34, "hydrogen_bonds_accepted": 0}, {"atoms": "Si2–F1", "group": "F", "length_ang": 1.691, "bond_order": 0.52, "charge": -0.62, "hydrogen_bonds_accepted": 0, "angle_from_the_leaving_atom": 94}, {"atoms": "Si2–F3", "group": "F", "length_ang": 1.634, "bond_order": 0.6, "charge": -0.6, "hydrogen_bonds_accepted": 0, "angle_from_the_leaving_atom": 121}, {"atoms": "Si2–F4", "group": "F", "length_ang": 1.637, "bond_order": 0.6, "charge": -0.6, "hydrogen_bonds_accepted": 0, "angle_from_the_leaving_atom": 120}, {"atoms": "Si2–O8", "group": "OH₂", "length_ang": 1.828, "bond_order": 0.45, "charge": -0.73, "hydrogen_bonds_accepted": 0, "angle_from_the_leaving_atom": 92}]}, {"point": "saddle 1", "what": "Between the two ends of its descents, H23 moves from O8 to O15 and H36 moves from O15 to N12.", "unstable_mode_per_cm": "782i", "that_mode_mostly_changes": ["O15–H23", "O8–H23", "N12–H36"], "free_energy_at_25_C_kJ_per_mol": {"ωB97M-V": 1.3, "PBE0-D3(BJ)": -4.2, "r²SCAN-D4": -13.8, "LC-ωPBE-D3(BJ)": -5.1, "ωB97M-V in C-PCM": 1.2}, "energy_without_thermal_terms_by_ωB97M-V_kJ_per_mol": -56.2, "note": "By ωB97M-V, with the thermal terms, it lies under a neighbouring minimum, and so is no barrier from that side.", "centre": "Si2", "centre's_charge": 1.96, "centre's_neighbours": [{"atoms": "Si2–N5", "group": "N(Si)(Si), which leaves", "length_ang": 1.734, "bond_order": 0.74, "charge": -1.34, "hydrogen_bonds_accepted": 0}, {"atoms": "Si2–F1", "group": "F", "length_ang": 1.648, "bond_order": 0.58, "charge": -0.59, "hydrogen_bonds_accepted": 0, "angle_from_the_leaving_atom": 120}, {"atoms": "Si2–F3", "group": "F", "length_ang": 1.704, "bond_order": 0.51, "charge": -0.62, "hydrogen_bonds_accepted": 0, "angle_from_the_leaving_atom": 92}, {"atoms": "Si2–F4", "group": "F", "length_ang": 1.641, "bond_order": 0.59, "charge": -0.6, "hydrogen_bonds_accepted": 0, "angle_from_the_leaving_atom": 122}, {"atoms": "Si2–O8", "group": "OH₂", "length_ang": 1.785, "bond_order": 0.5, "charge": -0.78, "hydrogen_bonds_accepted": 0, "angle_from_the_leaving_atom": 92}], "other_changing_bonds": [{"atoms": "O8–H23", "length_ang": 1.184, "bond_order": 0.44}, {"atoms": "N12–H36", "length_ang": 1.45, "bond_order": 0.31}, {"atoms": "O15–H23", "length_ang": 1.23, "bond_order": 0.4}, {"atoms": "O15–H36", "length_ang": 1.103, "bond_order": 0.55}]}, {"point": "intermediate 2", "what": "an adduct", "molecules": "Si₃H₇NOF₃⁻ + C₂H₉N₂⁺ + 3 H₂O", "free_energy_at_25_C_kJ_per_mol": {"ωB97M-V": -55.7, "PBE0-D3(BJ)": -51.6, "r²SCAN-D4": -57.2, "LC-ωPBE-D3(BJ)": -56.5, "ωB97M-V in C-PCM": -53.9}, "energy_without_thermal_terms_by_ωB97M-V_kJ_per_mol": -130.2, "centre": "Si2", "centre's_charge": 1.93, "centre's_neighbours": [{"atoms": "Si2–N5", "group": "N(Si)(Si), which leaves", "length_ang": 1.745, "bond_order": 0.72, "charge": -1.33, "hydrogen_bonds_accepted": 0}, {"atoms": "Si2–F1", "group": "F", "length_ang": 1.663, "bond_order": 0.56, "charge": -0.58, "hydrogen_bonds_accepted": 1, "angle_from_the_leaving_atom": 118}, {"atoms": "Si2–F3", "group": "F", "length_ang": 1.706, "bond_order": 0.49, "charge": -0.63, "hydrogen_bonds_accepted": 0, "angle_from_the_leaving_atom": 92}, {"atoms": "Si2–F4", "group": "F", "length_ang": 1.753, "bond_order": 0.44, "charge": -0.61, "hydrogen_bonds_accepted": 1, "angle_from_the_leaving_atom": 90}, {"atoms": "Si2–O13", "group": "OH", "length_ang": 1.654, "bond_order": 0.74, "charge": -0.9, "hydrogen_bonds_accepted": 1, "angle_from_the_leaving_atom": 124}]}, {"point": "saddle 2", "what": "Between the two ends of its descents, Si2–O15 forms and H31 moves from O15 to N12.", "unstable_mode_per_cm": "50i", "that_mode_mostly_changes": ["Si2–O15"], "free_energy_at_25_C_kJ_per_mol": {"ωB97M-V": -19.0, "PBE0-D3(BJ)": -7.9, "r²SCAN-D4": -17.5, "LC-ωPBE-D3(BJ)": -16.0, "ωB97M-V in C-PCM": -12.1}, "energy_without_thermal_terms_by_ωB97M-V_kJ_per_mol": -91.1, "centre": "Si2", "centre's_charge": 1.93, "centre's_neighbours": [{"atoms": "Si2–N5", "group": "N(Si)(Si), which leaves", "length_ang": 1.775, "bond_order": 0.68, "charge": -1.32, "hydrogen_bonds_accepted": 0}, {"atoms": "Si2–F1", "group": "F", "length_ang": 1.683, "bond_order": 0.54, "charge": -0.59, "hydrogen_bonds_accepted": 1, "angle_from_the_leaving_atom": 153}, {"atoms": "Si2–F3", "group": "F", "length_ang": 1.697, "bond_order": 0.51, "charge": -0.62, "hydrogen_bonds_accepted": 0, "angle_from_the_leaving_atom": 90}, {"atoms": "Si2–F4", "group": "F", "length_ang": 1.724, "bond_order": 0.47, "charge": -0.59, "hydrogen_bonds_accepted": 1, "angle_from_the_leaving_atom": 89}, {"atoms": "Si2–O8", "group": "OH", "length_ang": 1.672, "bond_order": 0.69, "charge": -0.93, "hydrogen_bonds_accepted": 0, "angle_from_the_leaving_atom": 109}, {"atoms": "Si2–O15", "group": "OH₂", "length_ang": 2.859, "bond_order": 0.07, "charge": -0.76, "hydrogen_bonds_accepted": 1, "angle_from_the_leaving_atom": 79}], "other_imaginary_modes_counted_as_real_per_cm": ["11i"]}, {"point": "intermediate 3", "what": "an adduct", "molecules": "Si₃H₈NO₂F₃²⁻ + C₂H₁₀N₂²⁺ + 2 H₂O", "free_energy_at_25_C_kJ_per_mol": {"ωB97M-V": -32.1, "PBE0-D3(BJ)": -23.4, "r²SCAN-D4": -36.0, "LC-ωPBE-D3(BJ)": -36.7, "ωB97M-V in C-PCM": -24.7}, "energy_without_thermal_terms_by_ωB97M-V_kJ_per_mol": -120.1, "centre": "Si2", "centre's_charge": 1.88, "centre's_neighbours": [{"atoms": "Si2–N5", "group": "N(Si)(Si), which leaves", "length_ang": 1.862, "bond_order": 0.55, "charge": -1.33, "hydrogen_bonds_accepted": 0}, {"atoms": "Si2–F1", "group": "F", "length_ang": 1.73, "bond_order": 0.48, "charge": -0.64, "hydrogen_bonds_accepted": 0, "angle_from_the_leaving_atom": 89}, {"atoms": "Si2–F3", "group": "F", "length_ang": 1.731, "bond_order": 0.49, "charge": -0.66, "hydrogen_bonds_accepted": 0, "angle_from_the_leaving_atom": 177}, {"atoms": "Si2–F4", "group": "F", "length_ang": 1.729, "bond_order": 0.49, "charge": -0.66, "hydrogen_bonds_accepted": 0, "angle_from_the_leaving_atom": 93}, {"atoms": "Si2–O8", "group": "OH", "length_ang": 1.807, "bond_order": 0.49, "charge": -0.84, "hydrogen_bonds_accepted": 2, "angle_from_the_leaving_atom": 91}, {"atoms": "Si2–O13", "group": "OH", "length_ang": 1.78, "bond_order": 0.52, "charge": -0.89, "hydrogen_bonds_accepted": 1, "angle_from_the_leaving_atom": 93}]}, {"point": "saddle 3", "what": "Between the two ends of its descents, H30 moves from N12 to N5.", "unstable_mode_per_cm": "1160i", "that_mode_mostly_changes": ["N5–H30", "N12–H30"], "free_energy_at_25_C_kJ_per_mol": {"ωB97M-V": -8.8, "PBE0-D3(BJ)": -8.4, "r²SCAN-D4": -19.5, "LC-ωPBE-D3(BJ)": -19.7, "ωB97M-V in C-PCM": -5.9}, "energy_without_thermal_terms_by_ωB97M-V_kJ_per_mol": -83.1, "centre": "Si2", "centre's_charge": 1.89, "centre's_neighbours": [{"atoms": "Si2–N5", "group": "N(Si)(Si), which leaves", "length_ang": 1.985, "bond_order": 0.44, "charge": -1.22, "hydrogen_bonds_accepted": 1}, {"atoms": "Si2–F1", "group": "F", "length_ang": 1.729, "bond_order": 0.48, "charge": -0.63, "hydrogen_bonds_accepted": 0, "angle_from_the_leaving_atom": 87}, {"atoms": "Si2–F3", "group": "F", "length_ang": 1.72, "bond_order": 0.5, "charge": -0.66, "hydrogen_bonds_accepted": 0, "angle_from_the_leaving_atom": 174}, {"atoms": "Si2–F4", "group": "F", "length_ang": 1.73, "bond_order": 0.48, "charge": -0.64, "hydrogen_bonds_accepted": 0, "angle_from_the_leaving_atom": 87}, {"atoms": "Si2–O8", "group": "OH", "length_ang": 1.753, "bond_order": 0.56, "charge": -0.89, "hydrogen_bonds_accepted": 1, "angle_from_the_leaving_atom": 91}, {"atoms": "Si2–O13", "group": "OH", "length_ang": 1.751, "bond_order": 0.56, "charge": -0.89, "hydrogen_bonds_accepted": 1, "angle_from_the_leaving_atom": 91}], "other_changing_bonds": [{"atoms": "N5–H30", "length_ang": 1.335, "bond_order": 0.4}, {"atoms": "N12–H30", "length_ang": 1.289, "bond_order": 0.45}]}, {"point": "intermediate 4", "what": "an adduct", "molecules": "Si₃H₉NO₂F₃⁻ + C₂H₉N₂⁺ + 2 H₂O", "free_energy_at_25_C_kJ_per_mol": {"ωB97M-V": -37.0, "PBE0-D3(BJ)": -24.8, "r²SCAN-D4": -35.6, "LC-ωPBE-D3(BJ)": -39.4, "ωB97M-V in C-PCM": -37.5}, "energy_without_thermal_terms_by_ωB97M-V_kJ_per_mol": -116.1, "centre": "Si2", "centre's_charge": 1.9, "centre's_neighbours": [{"atoms": "Si2–N5", "group": "NH(Si)(Si), which leaves", "length_ang": 2.059, "bond_order": 0.38, "charge": -1.1, "hydrogen_bonds_accepted": 0}, {"atoms": "Si2–F1", "group": "F", "length_ang": 1.719, "bond_order": 0.49, "charge": -0.63, "hydrogen_bonds_accepted": 0, "angle_from_the_leaving_atom": 85}, {"atoms": "Si2–F3", "group": "F", "length_ang": 1.697, "bond_order": 0.49, "charge": -0.64, "hydrogen_bonds_accepted": 0, "angle_from_the_leaving_atom": 87}, {"atoms": "Si2–F4", "group": "F", "length_ang": 1.722, "bond_order": 0.47, "charge": -0.63, "hydrogen_bonds_accepted": 0, "angle_from_the_leaving_atom": 86}, {"atoms": "Si2–O8", "group": "OH", "length_ang": 1.743, "bond_order": 0.59, "charge": -0.89, "hydrogen_bonds_accepted": 1, "angle_from_the_leaving_atom": 176}, {"atoms": "Si2–O13", "group": "OH", "length_ang": 1.736, "bond_order": 0.58, "charge": -0.91, "hydrogen_bonds_accepted": 1, "angle_from_the_leaving_atom": 90}]}, {"point": "saddle 4", "what": "Between the two ends of its descents, Si2–N5 breaks.", "unstable_mode_per_cm": "86i", "that_mode_mostly_changes": ["Si2–N5"], "free_energy_at_25_C_kJ_per_mol": {"ωB97M-V": -34.0, "PBE0-D3(BJ)": -24.2, "r²SCAN-D4": -32.8, "LC-ωPBE-D3(BJ)": -33.6, "ωB97M-V in C-PCM": -35.3}, "energy_without_thermal_terms_by_ωB97M-V_kJ_per_mol": -110.2, "centre": "Si2", "centre's_charge": 1.95, "centre's_neighbours": [{"atoms": "Si2–N5", "group": "NH(Si)(Si), which leaves", "length_ang": 2.553, "bond_order": 0.15, "charge": -1.16, "hydrogen_bonds_accepted": 0}, {"atoms": "Si2–F1", "group": "F", "length_ang": 1.692, "bond_order": 0.52, "charge": -0.62, "hydrogen_bonds_accepted": 0, "angle_from_the_leaving_atom": 81}, {"atoms": "Si2–F3", "group": "F", "length_ang": 1.664, "bond_order": 0.55, "charge": -0.63, "hydrogen_bonds_accepted": 0, "angle_from_the_leaving_atom": 174}, {"atoms": "Si2–F4", "group": "F", "length_ang": 1.693, "bond_order": 0.53, "charge": -0.62, "hydrogen_bonds_accepted": 0, "angle_from_the_leaving_atom": 81}, {"atoms": "Si2–O8", "group": "OH", "length_ang": 1.716, "bond_order": 0.61, "charge": -0.88, "hydrogen_bonds_accepted": 2, "angle_from_the_leaving_atom": 85}, {"atoms": "Si2–O13", "group": "OH", "length_ang": 1.714, "bond_order": 0.62, "charge": -0.89, "hydrogen_bonds_accepted": 1, "angle_from_the_leaving_atom": 85}]}, {"point": "the products' complex", "molecules": "SiH₂O₂F₃⁻ + C₂H₉N₂⁺ + Si₂H₇N + 2 H₂O", "free_energy_at_25_C_kJ_per_mol": {"ωB97M-V": -81.3, "PBE0-D3(BJ)": -77.8, "r²SCAN-D4": -86.2, "LC-ωPBE-D3(BJ)": -83.5, "ωB97M-V in C-PCM": -78.9}, "energy_without_thermal_terms_by_ωB97M-V_kJ_per_mol": -147.1, "centre": "Si2", "centre's_charge": 1.98, "centre's_neighbours": [{"atoms": "Si2–N5", "group": "NH(Si)(Si), which leaves", "length_ang": 3.843, "bond_order": 0, "charge": -1.2, "hydrogen_bonds_accepted": 0}, {"atoms": "Si2–F1", "group": "F", "length_ang": 1.734, "bond_order": 0.47, "charge": -0.63, "hydrogen_bonds_accepted": 1}, {"atoms": "Si2–F3", "group": "F", "length_ang": 1.646, "bond_order": 0.58, "charge": -0.61, "hydrogen_bonds_accepted": 0}, {"atoms": "Si2–F4", "group": "F", "length_ang": 1.708, "bond_order": 0.5, "charge": -0.65, "hydrogen_bonds_accepted": 0}, {"atoms": "Si2–O8", "group": "OH", "length_ang": 1.667, "bond_order": 0.72, "charge": -0.92, "hydrogen_bonds_accepted": 0}, {"atoms": "Si2–O15", "group": "OH", "length_ang": 1.656, "bond_order": 0.7, "charge": -0.9, "hydrogen_bonds_accepted": 2}]}], "barrier": {"at_25_C_kJ_per_mol": {"ωB97M-V": 46.9, "PBE0-D3(BJ)": 43.7, "r²SCAN-D4": 39.7, "LC-ωPBE-D3(BJ)": 40.4, "ωB97M-V in C-PCM": 48.1}, "range_over_the_methods_kJ_per_mol": 8.4, "that_range_as_percent_of_ωB97M-V's_barrier": 18, "by_ωB97M-V_it_runs": "from intermediate 2 to saddle 3", "its_parts_by_ωB97M-V_kJ_per_mol": {"energy_in_a_vacuum": 118.6, "the_continuum": -71.5, "zero_point_energy": -8.6, "thermal_enthalpy": -4.3, "minus_T_times_entropy": 12.7}, "the_same_rise_by_the_structures'_B3LYP-D4_kJ_per_mol": 49.1}, "rates": [{"celsius": 25, "barrier_by_ωB97M-V_kJ_per_mol": 46.9, "log10_of_the_rate_per_second_with_1_mol_per_L_of_etchant": {"ωB97M-V": 4.6, "PBE0-D3(BJ)": 5.1, "r²SCAN-D4": 5.8, "LC-ωPBE-D3(BJ)": 5.7, "ωB97M-V in C-PCM": 4.4}}, {"celsius": 80, "barrier_by_ωB97M-V_kJ_per_mol": 48.6, "log10_of_the_rate_per_second_with_1_mol_per_L_of_etchant": {"ωB97M-V": 5.7, "PBE0-D3(BJ)": 6.2, "r²SCAN-D4": 7.0, "LC-ωPBE-D3(BJ)": 6.9, "ωB97M-V in C-PCM": 5.5}}], "another_path": {"mechanism": "associative: the centre takes a new group, and the bond breaks afterwards", "points": ["the reactants' complex", {"point": "saddle 5", "what": "Between the two ends of its descents, Si2–O14 forms and H34 moves from O14 to N9.", "unstable_mode_per_cm": "100i", "that_mode_mostly_changes": ["Si2–O14"], "free_energy_at_25_C_kJ_per_mol": {"ωB97M-V": 28.6, "PBE0-D3(BJ)": 34.0, "r²SCAN-D4": 31.2, "LC-ωPBE-D3(BJ)": 31.1, "ωB97M-V in C-PCM": 33.2}, "energy_without_thermal_terms_by_ωB97M-V_kJ_per_mol": -27.3, "centre": "Si2", "centre's_charge": 2.02, "centre's_neighbours": [{"atoms": "Si2–N5", "group": "N(Si)(Si), which leaves", "length_ang": 1.69, "bond_order": 0.81, "charge": -1.34, "hydrogen_bonds_accepted": 0}, {"atoms": "Si2–F1", "group": "F", "length_ang": 1.596, "bond_order": 0.65, "charge": -0.56, "hydrogen_bonds_accepted": 0, "angle_from_the_leaving_atom": 118}, {"atoms": "Si2–F3", "group": "F", "length_ang": 1.624, "bond_order": 0.6, "charge": -0.59, "hydrogen_bonds_accepted": 0, "angle_from_the_leaving_atom": 104}, {"atoms": "Si2–F4", "group": "F", "length_ang": 1.597, "bond_order": 0.64, "charge": -0.57, "hydrogen_bonds_accepted": 0, "angle_from_the_leaving_atom": 119}, {"atoms": "Si2–O14", "group": "OH₂", "length_ang": 2.459, "bond_order": 0.15, "charge": -0.74, "hydrogen_bonds_accepted": 1, "angle_from_the_leaving_atom": 86}], "other_changing_bonds": [{"atoms": "N9–H34", "length_ang": 1.606, "bond_order": 0.21}, {"atoms": "O14–H34", "length_ang": 1.041, "bond_order": 0.64}]}, "intermediate 2", "saddle 2", "intermediate 3", "saddle 3", "intermediate 4", "saddle 4", "the products' complex"], "barrier_at_25_C_kJ_per_mol": {"ωB97M-V": 46.9, "PBE0-D3(BJ)": 43.7, "r²SCAN-D4": 39.7, "LC-ωPBE-D3(BJ)": 40.4, "ωB97M-V in C-PCM": 48.1}}, "other_minima": [{"point": "intermediate 5", "what": "an adduct", "molecules": "Si₃H₆NOF₃²⁻ + C₂H₁₀N₂²⁺ + 3 H₂O", "free_energy_at_25_C_kJ_per_mol": {"ωB97M-V": -31.8, "PBE0-D3(BJ)": -34.1, "r²SCAN-D4": -39.1, "LC-ωPBE-D3(BJ)": -40.2, "ωB97M-V in C-PCM": -27.1}, "energy_without_thermal_terms_by_ωB97M-V_kJ_per_mol": -108.0, "centre": "Si2", "centre's_charge": 1.91, "centre's_neighbours": [{"atoms": "Si2–N5", "group": "N(Si)(Si), which leaves", "length_ang": 1.767, "bond_order": 0.67, "charge": -1.33, "hydrogen_bonds_accepted": 0}, {"atoms": "Si2–F1", "group": "F", "length_ang": 1.755, "bond_order": 0.45, "charge": -0.65, "hydrogen_bonds_accepted": 0, "angle_from_the_leaving_atom": 89}, {"atoms": "Si2–F3", "group": "F", "length_ang": 1.659, "bond_order": 0.58, "charge": -0.61, "hydrogen_bonds_accepted": 0, "angle_from_the_leaving_atom": 120}, {"atoms": "Si2–F4", "group": "F", "length_ang": 1.748, "bond_order": 0.45, "charge": -0.65, "hydrogen_bonds_accepted": 0, "angle_from_the_leaving_atom": 89}, {"atoms": "Si2–O15", "group": "O", "length_ang": 1.621, "bond_order": 0.83, "charge": -1.03, "hydrogen_bonds_accepted": 3, "angle_from_the_leaving_atom": 120}]}], "net_reaction": {"about": "That bond's reaction with the neutral reagent, between separate molecules in the continuum with no explicit water, each at 1 mol/L but for water, which is pure. Against eight measured equilibria, ωB97M-V's net reactions are 28 kJ/mol (109%) too favourable for the four in which HF replaces a borate's OH, and 6 (47%) off on average for the rest.", "smiles": "F[Si](F)(F)N([SiH3])[SiH3] + O >> O[Si](F)(F)F + [SiH3]N[SiH3]", "free_energy_at_25_C_kJ_per_mol": {"ωB97M-V": -38.2, "PBE0-D3(BJ)": -36.5, "r²SCAN-D4": -42.2, "LC-ωPBE-D3(BJ)": -33.6, "CCSD(T)": -39.1, "ωB97M-V in C-PCM": -42.2}, "energy_without_thermal_terms_by_ωB97M-V_kJ_per_mol": -18.8}, "other_saddles_or_held_points": {"about": "These are the structures' own B3LYP-D4 energies, with no thermal terms, above the reactants' complex. None is on the paths above.", "list": [{"between": ["intermediate 5", "intermediate 2"], "is_a_saddle": true, "energy_kJ_per_mol": -88.8, "changing_bonds_ang": ["N–H 1.28", "O–H 1.22"]}, {"between": ["intermediate 3", "an adduct"], "is_a_saddle": true, "energy_kJ_per_mol": -66.0, "changing_bonds_ang": ["N–H 1.40", "O–H 1.13"]}, {"between": ["an adduct", "an adduct"], "is_a_saddle": true, "energy_kJ_per_mol": -32.6, "changing_bonds_ang": ["O–H 1.21", "N–H 1.29"]}, {"between": ["the products' complex", "intermediate 5"], "is_a_saddle": true, "energy_kJ_per_mol": -32.3, "changing_bonds_ang": ["Si–N 1.99", "N–H 1.29", "N–H 1.34"]}, {"between": ["the products' complex", "an adduct"], "is_a_saddle": true, "energy_kJ_per_mol": -27.5, "changing_bonds_ang": ["Si–N 2.07", "O–H 1.22", "N–H 1.27"]}, {"between": ["intermediate 2", "an adduct"], "is_a_saddle": true, "energy_kJ_per_mol": -23.0, "changing_bonds_ang": ["N–H 1.23", "N–H 1.42"]}]}, "starts_in_the_search": 9042, "series": ["Si–N(SiH₃)₂, with NH₂ or F on the centre, in which what changes is the number of F groups on the centre", "SiF₃ bound to N, in which what changes is the group that leaves", "SiF₃ bound to SiH₃ through a bridge, in which what changes is the bridge", "SiF₃–N(SiH₃)₂ with each etchant"], "structures_ang": {"the separate cluster": ["F -1.927 -1.935 0.408", "Si -1.650 -0.385 0.175", "F -2.467 0.034 -1.125", "F -2.358 0.335 1.406", "N -0.030 0.000 -0.006", "Si 1.137 -0.373 1.275", "Si 0.601 0.782 -1.466", "H 1.771 0.876 1.752", "H 2.174 -1.291 0.753", "H 0.373 -1.018 2.368", "H 2.046 0.982 -1.212", "H 0.401 -0.089 -2.646", "H -0.073 2.082 -1.682"], "the reactants' complex": ["F 1.052 -2.287 -2.546", "Si 0.481 -2.275 -1.062", "F 0.872 -3.738 -0.516", "F 1.394 -1.356 -0.138", "N -1.188 -2.113 -0.910", "Si -2.249 -1.424 -2.142", "Si -2.012 -2.714 0.535", "O 4.064 0.011 0.845", "N -1.144 2.247 -0.785", "C -1.711 1.849 0.514", "C -0.724 1.024 1.337", "N 0.546 1.688 1.656", "O 2.235 -0.037 2.869", "O 0.239 0.274 -2.019", "O 2.603 1.503 -1.052", "H -1.622 -1.517 -3.476", "H -3.473 -2.267 -2.115", "H -2.652 -0.038 -1.833", "H -2.563 -4.071 0.314", "H -3.120 -1.779 0.837", "H -1.038 -2.740 1.648", "H -1.878 2.625 -1.386", "H 3.468 -0.009 1.638", "H -0.470 3.006 -0.662", "H 4.844 0.511 1.127", "H -2.040 2.727 1.103", "H -2.602 1.231 0.324", "H -1.212 0.734 2.280", "H -0.489 0.096 0.797", "H 1.062 1.921 0.803", "H 0.381 2.566 2.154", "H 1.586 0.644 2.482", "H 2.531 0.337 3.712", "H -0.319 1.007 -1.588", "H 0.219 0.454 -2.970", "H 1.838 0.971 -1.359", "H 3.088 0.938 -0.412"], "held point 1": ["F -0.389 1.118 0.033", "Si 0.637 2.272 -0.349", "F -0.071 3.593 0.202", "F 0.621 2.398 -1.932", "N 2.172 2.093 0.299", "Si 3.631 1.673 -0.613", "Si 2.421 2.300 2.043", "O 1.645 -0.648 -1.691", "N -2.931 -0.498 0.130", "C -2.189 -1.757 -0.024", "C -1.919 -2.524 1.268", "N -0.990 -1.804 2.154", "O -0.658 -0.525 -3.271", "O -2.859 0.744 -2.275", "O 1.443 -1.410 0.977", "H 4.702 2.561 -0.095", "H 3.416 1.927 -2.050", "H 4.034 0.274 -0.360", "H 2.936 3.656 2.337", "H 3.411 1.289 2.480", "H 1.118 2.095 2.715", "H -1.407 -0.928 2.479", "H 1.480 -0.956 -0.772", "H -3.849 -0.670 0.546", "H -2.441 0.148 0.751", "H -2.763 -2.407 -0.704", "H -1.234 -1.533 -0.524", "H -2.882 -2.746 1.767", "H -1.458 -3.491 1.008", "H 0.777 -0.648 -2.150", "H -0.821 -2.354 2.999", "H -1.460 -0.060 -2.916", "H -0.980 -1.394 -3.553", "H -2.947 0.317 -1.357", "H -2.664 1.677 -2.102", "H 0.540 -1.549 1.412", "H 1.927 -2.234 1.137"], "intermediate 1": ["F -1.841 3.668 1.575", "Si -1.017 2.240 1.198", "F 0.251 2.729 2.104", "F -2.209 1.373 1.911", "N -1.059 2.529 -0.505", "Si -2.226 3.669 -1.142", "Si 0.072 1.749 -1.587", "O -0.108 0.669 0.980", "N 0.294 -2.576 -1.302", "C 1.589 -2.163 -0.742", "C 1.815 -2.811 0.619", "N 2.985 -2.221 1.285", "O -3.575 -0.114 -0.913", "O -1.447 -1.416 0.320", "O 2.216 0.263 1.927", "H -1.836 5.086 -0.936", "H -3.571 3.445 -0.562", "H -2.322 3.437 -2.605", "H 0.069 2.524 -2.853", "H -0.295 0.352 -1.917", "H 1.453 1.777 -1.051", "H -0.617 -0.192 0.774", "H 0.832 0.493 1.373", "H 0.263 -3.592 -1.426", "H 0.166 -2.171 -2.232", "H 1.576 -1.068 -0.627", "H 2.432 -2.411 -1.412", "H 0.934 -2.636 1.258", "H 1.913 -3.906 0.492", "H 3.185 -2.720 2.154", "H 3.820 -2.325 0.701", "H -3.807 0.614 -0.318", "H -2.833 -0.575 -0.460", "H -0.836 -1.948 -0.323", "H -1.670 -2.016 1.048", "H 2.822 0.905 1.527", "H 2.581 -0.660 1.669"], "saddle 1": ["F -0.255 0.984 1.321", "Si 0.647 1.786 0.199", "F 0.232 3.247 0.970", "F -0.125 2.312 -1.151", "N 2.342 2.045 0.459", "Si 3.512 1.184 -0.513", "Si 2.857 3.235 1.631", "O 0.945 0.234 -0.631", "N -2.720 -0.485 -0.034", "C -2.300 -1.880 -0.213", "C -2.128 -2.691 1.070", "N -1.043 -2.161 1.921", "O -0.159 -0.216 -2.990", "O -2.736 0.485 -2.558", "O 1.140 -1.806 0.646", "H 4.815 1.877 -0.331", "H 3.193 1.237 -1.959", "H 3.710 -0.229 -0.106", "H 2.706 4.635 1.161", "H 4.301 3.010 1.894", "H 2.145 3.079 2.922", "H -1.303 -1.254 2.317", "H 1.033 -0.776 -0.019", "H -3.608 -0.436 0.471", "H -2.037 0.040 0.517", "H -3.050 -2.388 -0.839", "H -1.357 -1.882 -0.781", "H -3.083 -2.724 1.622", "H -1.866 -3.726 0.799", "H 0.521 0.064 -1.524", "H -0.891 -2.781 2.721", "H -1.118 0.036 -2.893", "H -0.165 -1.161 -3.207", "H -2.789 0.195 -1.585", "H -2.833 1.449 -2.545", "H 0.200 -1.985 1.196", "H 1.265 -2.554 0.041"], "intermediate 2": ["F 0.574 1.795 1.256", "Si -0.831 0.947 0.993", "F -1.014 0.823 2.684", "F -0.508 1.142 -0.720", "N -2.321 1.842 0.826", "Si -3.207 2.279 2.266", "Si -2.909 2.246 -0.766", "O 1.076 -2.311 2.049", "N 1.717 -0.257 -1.710", "C 1.392 -1.363 -2.655", "C 0.613 -2.487 -1.994", "N -0.691 -2.039 -1.486", "O -0.729 -0.698 0.857", "O 3.250 1.305 1.871", "O 3.082 -1.142 0.547", "H -3.745 1.109 3.004", "H -2.412 3.111 3.201", "H -4.372 3.099 1.845", "H -2.085 3.265 -1.464", "H -3.050 1.059 -1.645", "H -4.268 2.827 -0.609", "H 2.419 -1.608 1.112", "H 1.148 -2.127 2.998", "H 2.323 0.435 -2.164", "H 0.869 0.251 -1.395", "H 0.826 -0.929 -3.492", "H 2.342 -1.752 -3.044", "H 0.517 -3.290 -2.746", "H 1.192 -2.899 -1.152", "H -1.225 -2.849 -1.162", "H -1.243 -1.625 -2.242", "H 0.366 -1.703 1.717", "H -0.697 -1.109 -0.070", "H 2.330 1.572 1.680", "H 3.800 1.979 1.444", "H 3.243 -0.292 1.018", "H 2.227 -0.609 -0.854"], "saddle 2": ["F -0.976 0.823 -1.284", "Si -1.235 -0.837 -1.387", "F 0.045 -0.862 -2.500", "F -2.107 -0.654 0.089", "N -0.887 -2.519 -0.940", "Si 0.226 -3.428 -1.920", "Si -1.633 -3.208 0.469", "O -2.529 -0.816 -2.446", "N -0.011 2.675 0.606", "C 1.153 3.498 0.168", "C 2.457 2.717 0.146", "N 2.412 1.564 -0.762", "O -2.340 0.318 2.644", "O 0.400 0.823 2.703", "O 0.987 -0.479 0.375", "H -0.131 -3.434 -3.361", "H 1.638 -2.984 -1.786", "H 0.188 -4.843 -1.466", "H -3.117 -3.155 0.435", "H -1.261 -4.647 0.528", "H -1.174 -2.606 1.747", "H 0.184 2.135 1.486", "H -2.911 -1.686 -2.628", "H -2.307 -0.053 1.739", "H 2.156 1.862 -1.707", "H 1.243 4.339 0.867", "H 0.913 3.898 -0.828", "H 3.248 3.439 -0.124", "H 2.687 2.352 1.160", "H 3.346 1.156 -0.840", "H 1.518 0.231 -0.105", "H -2.661 -0.409 3.198", "H 1.479 -1.303 0.259", "H -0.294 1.979 -0.108", "H 0.679 0.223 1.969", "H -0.830 3.269 0.781", "H -0.556 0.620 2.823"], "intermediate 3": ["F 1.183 1.265 2.600", "Si 0.225 1.310 1.159", "F -0.943 0.321 1.967", "F -0.604 2.703 1.759", "N 1.546 2.334 0.339", "Si 1.374 2.697 -1.327", "Si 2.849 2.912 1.294", "O 0.981 -0.222 0.568", "N 0.263 -1.215 -1.830", "C -0.859 -2.193 -1.795", "C -2.220 -1.539 -1.650", "N -2.410 -0.875 -0.336", "O -0.795 1.316 -0.299", "O -1.925 -2.878 1.603", "O 0.756 -2.535 1.840", "H 2.571 3.468 -1.781", "H 0.205 3.555 -1.673", "H 1.319 1.508 -2.222", "H 3.712 3.805 0.464", "H 2.440 3.735 2.466", "H 3.764 1.851 1.805", "H 0.485 -0.783 -0.874", "H 1.916 -0.060 0.381", "H -1.407 2.065 -0.287", "H -2.228 -1.540 0.453", "H -0.658 -2.894 -0.973", "H -0.848 -2.754 -2.738", "H -2.986 -2.320 -1.755", "H -2.382 -0.790 -2.438", "H -1.787 -0.019 -0.239", "H -3.378 -0.549 -0.241", "H 1.065 -2.427 2.751", "H 0.859 -1.632 1.416", "H 1.125 -1.678 -2.144", "H -0.950 -2.786 1.764", "H 0.082 -0.448 -2.491", "H -2.340 -2.707 2.462"], "saddle 3": ["F 2.070 2.003 2.059", "Si 0.486 1.522 1.562", "F -0.050 1.750 3.181", "F 0.094 3.176 1.240", "N 1.194 1.432 -0.290", "Si 0.434 2.533 -1.428", "Si 2.953 1.445 -0.376", "O 0.888 -0.162 1.837", "N -2.213 -0.862 -0.558", "C -1.566 -0.812 -1.896", "C -0.230 -1.537 -1.922", "N 0.715 -1.068 -0.890", "O -1.101 1.009 1.028", "O -1.873 -3.264 0.881", "O -0.761 -1.905 2.953", "H 1.028 3.893 -1.384", "H -1.029 2.618 -1.249", "H 0.674 2.005 -2.801", "H 3.320 1.157 -1.794", "H 3.570 2.750 -0.048", "H 3.536 0.358 0.440", "H -3.201 -0.596 -0.624", "H 1.765 -0.269 2.227", "H -1.696 1.761 0.914", "H 1.638 -1.473 -1.070", "H -1.461 0.246 -2.171", "H -2.236 -1.286 -2.625", "H 0.223 -1.366 -2.908", "H -0.390 -2.621 -1.809", "H 0.897 0.191 -0.682", "H 0.458 -1.383 0.052", "H -1.435 -1.412 3.444", "H -0.163 -1.206 2.554", "H -2.163 -1.815 -0.124", "H -1.450 -2.813 1.659", "H -1.750 -0.173 0.110", "H -1.178 -3.826 0.506"], "intermediate 4": ["F 0.588 1.520 2.681", "Si -0.424 1.217 1.325", "F 0.938 1.127 0.317", "F -1.772 1.084 2.388", "N -0.083 -0.767 1.756", "Si 1.541 -1.110 2.418", "Si -1.412 -1.514 2.693", "O -0.672 2.922 1.062", "N -0.011 -0.061 -2.256", "C 1.031 -1.083 -1.963", "C 0.437 -2.459 -1.707", "N -0.500 -2.460 -0.577", "O -1.403 0.747 -0.030", "O -0.240 4.056 -1.297", "O 1.127 2.415 -2.966", "H 1.498 -0.955 3.889", "H 1.837 -2.532 2.107", "H 2.592 -0.271 1.819", "H -1.484 -0.958 4.057", "H -2.682 -1.412 1.950", "H -1.073 -2.958 2.818", "H -0.607 0.159 -1.414", "H -0.239 3.463 1.736", "H -2.331 0.590 0.184", "H -1.428 -2.153 -0.877", "H 1.711 -1.125 -2.825", "H 1.587 -0.721 -1.090", "H 1.274 -3.132 -1.468", "H -0.027 -2.838 -2.637", "H -0.137 -1.280 0.833", "H -0.623 -3.412 -0.227", "H 0.649 3.036 -2.354", "H 2.060 2.480 -2.712", "H -0.624 -0.360 -3.023", "H -0.420 3.612 -0.417", "H 0.432 0.844 -2.543", "H -1.112 4.287 -1.650"], "saddle 4": ["F 1.658 2.109 2.316", "Si 0.134 1.535 1.858", "F -0.507 1.586 3.393", "F -0.282 3.130 1.470", "N 1.210 1.700 -0.452", "Si 0.315 2.829 -1.438", "Si 2.942 1.857 -0.269", "O 0.737 -0.072 1.855", "N -2.022 -0.968 -0.791", "C -1.263 -1.144 -2.062", "C 0.039 -1.902 -1.853", "N 0.973 -1.185 -0.987", "O -1.237 0.961 1.005", "O -2.122 -3.280 0.829", "O -0.663 -2.148 2.823", "H 0.616 2.627 -2.884", "H 0.720 4.210 -1.088", "H -1.144 2.657 -1.270", "H 3.631 1.721 -1.585", "H 3.279 3.197 0.261", "H 3.462 0.784 0.607", "H -2.970 -0.626 -0.982", "H 1.638 -0.138 2.197", "H -1.847 1.672 0.767", "H 1.907 -1.589 -1.063", "H -1.079 -0.144 -2.479", "H -1.908 -1.700 -2.757", "H 0.499 -2.019 -2.846", "H -0.193 -2.921 -1.487", "H 1.015 0.713 -0.743", "H 0.714 -1.243 0.001", "H -1.217 -1.811 3.542", "H -0.172 -1.354 2.477", "H -2.113 -1.870 -0.265", "H -1.582 -2.907 1.574", "H -1.586 -0.267 -0.136", "H -1.583 -3.998 0.463"], "the products' complex": ["F -1.719 1.752 -1.221", "Si -2.265 0.365 -0.336", "F -2.918 1.395 0.770", "F -2.853 -0.956 0.574", "N -0.479 -3.037 -0.393", "Si 1.176 -3.504 -0.403", "Si -1.929 -3.964 -0.445", "O -3.167 -0.074 -1.667", "N 0.252 3.217 0.148", "C 1.595 3.208 -0.500", "C 2.240 1.832 -0.499", "N 1.467 0.849 -1.271", "O 0.272 -0.564 2.393", "O 0.346 2.152 2.738", "O -0.710 -0.142 -0.081", "H 1.968 -2.581 -1.260", "H 1.806 -3.477 0.948", "H 1.285 -4.888 -0.929", "H -2.609 -4.088 0.873", "H -2.911 -3.377 -1.394", "H -1.577 -5.333 -0.901", "H 0.289 2.812 1.119", "H -3.662 -0.896 -1.537", "H 1.132 -0.995 2.285", "H 1.352 1.167 -2.237", "H 2.231 3.911 0.054", "H 1.471 3.587 -1.525", "H 3.263 1.961 -0.892", "H 2.333 1.464 0.536", "H 1.988 -0.029 -1.325", "H 0.061 0.307 -0.575", "H -0.097 -0.492 1.476", "H -0.617 -2.025 -0.244", "H -0.453 2.688 -0.400", "H 1.149 2.415 3.211", "H -0.100 4.178 0.231", "H 0.391 1.164 2.677"], "saddle 5": ["F 1.054 -2.302 -2.456", "Si 0.822 -2.025 -0.902", "F 1.711 -3.231 -0.274", "F 1.687 -0.793 -0.369", "N -0.719 -2.294 -0.263", "Si -2.231 -1.929 -1.088", "Si -0.889 -3.080 1.310", "O 2.337 2.637 -0.466", "N -0.875 2.095 -0.638", "C -1.500 1.928 0.685", "C -0.682 1.006 1.585", "N 0.647 1.503 1.960", "O 2.044 -0.448 3.275", "O -0.175 -0.062 -1.995", "O 2.140 1.214 -2.834", "H -2.083 -2.078 -2.551", "H -3.198 -2.946 -0.602", "H -2.760 -0.592 -0.747", "H -0.988 -4.553 1.177", "H -2.129 -2.560 1.931", "H 0.274 -2.733 2.156", "H -1.461 2.689 -1.229", "H 2.603 3.545 -0.673", "H 0.024 2.581 -0.554", "H 2.328 2.170 -1.335", "H -1.646 2.901 1.192", "H -2.497 1.483 0.538", "H -1.254 0.817 2.507", "H -0.560 0.035 1.082", "H 1.200 1.753 1.135", "H 0.560 2.358 2.514", "H 1.526 0.275 2.796", "H 1.698 -1.277 2.913", "H -0.513 0.759 -1.453", "H -0.692 -0.098 -2.813", "H 1.344 0.688 -2.582", "H 2.852 0.563 -2.929"], "intermediate 5": ["F 0.839 2.412 1.263", "Si 0.950 0.775 1.884", "F 0.888 1.444 3.401", "F 1.214 -0.763 2.671", "N 2.496 0.592 1.047", "Si 3.304 -0.945 1.125", "Si 3.096 1.916 0.094", "O -3.984 -0.223 0.070", "N 0.045 -0.649 -1.311", "C -1.038 -0.058 -2.144", "C -1.244 1.423 -1.870", "N -1.855 1.659 -0.535", "O -1.983 -1.721 1.267", "O -0.727 -3.299 -0.593", "O -0.427 0.307 1.168", "H 2.458 -2.076 0.663", "H 3.867 -1.279 2.457", "H 4.463 -0.893 0.190", "H 3.394 3.141 0.877", "H 4.394 1.487 -0.499", "H 2.224 2.277 -1.054", "H -4.318 -0.723 -0.690", "H -3.331 -0.825 0.504", "H 0.974 -0.386 -1.655", "H -0.043 -0.327 -0.297", "H -1.957 -0.623 -1.938", "H -0.777 -0.200 -3.201", "H -1.910 1.835 -2.639", "H -0.290 1.968 -1.909", "H -2.768 1.170 -0.448", "H -1.233 1.240 0.260", "H -0.032 -1.686 -1.283", "H -1.325 -0.940 1.344", "H -1.190 -2.840 0.153", "H -0.024 -3.816 -0.173", "H -2.001 2.659 -0.368", "H -2.149 -2.034 2.169"]}, "run_times": ["search by a learned potential (OrbMol-v2) plus a model of solvation (37 atoms): 1,204 s on 32 vCPUs (AMD EPYC).", "convergence of saddles, with the descents to their ends, by B3LYP-D4 in C-PCM water, in PySCF, 11 runs (37 atoms): 614 to 3,216 s each on 16 vCPUs (AMD EPYC, Intel Xeon).", "relaxation of the lowest candidates by B3LYP-D4 in C-PCM water, in PySCF, 8 runs (37 atoms): 124 to 1,071 s each on 16 vCPUs (AMD EPYC, Intel Xeon).", "vibrations by B3LYP-D4 in C-PCM water, in PySCF, 13 runs (37 atoms): 1,277 to 1,993 s each on 32 vCPUs (AMD EPYC, Intel Xeon).", "def2-TZVPD single points in PySCF, in four functionals in SMD water, and in ωB97M-V also in C-PCM and a vacuum, 17 runs (37 atoms): 1,055 to 1,426 s each on 8 vCPUs (AMD EPYC, Intel Xeon).", "search by a learned potential (OrbMol-v2) plus a model of solvation, 2 runs (13 to 24 atoms): 105 to 1,442 s each on 16 vCPUs (AMD EPYC).", "relaxation of the lowest candidates by B3LYP-D4 in C-PCM water, in PySCF, 4 runs (3 to 13 atoms): 16 to 225 s each on 4 vCPUs (AMD EPYC).", "vibrations by B3LYP-D4 in C-PCM water, in PySCF, 2 runs (13 to 24 atoms): 154 to 399 s each on 16 vCPUs (AMD EPYC, Intel Xeon).", "relaxation of the lowest candidates by B3LYP-D4 in C-PCM water, in PySCF (24 atoms): 288 s on 8 vCPUs (Intel Xeon).", "search by a learned potential (OrbMol-v2) plus a model of solvation, 3 runs (3 to 10 atoms): 10 to 133 s each on 4 vCPUs (AMD EPYC).", "vibrations by B3LYP-D4 in C-PCM water, in PySCF, 3 runs (3 to 10 atoms): 7 to 86 s each on 4 vCPUs (AMD EPYC).", "def2-TZVPD single points in PySCF, in four functionals in SMD water, and in ωB97M-V also in C-PCM and a vacuum, 5 runs (3 to 24 atoms): 18 to 461 s each on 4 vCPUs (AMD EPYC)."]}